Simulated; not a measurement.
{"formula": "C10H6N2S2", "space_group": "C2/c", "property": "spin–orbit splittings at the band edges", "method": {"name": "r²SCAN with spin–orbit coupling", "program": "dft", "known_error": "In our tests on 11 semiconductors with no atom heavier than tellurium, r²SCAN's split-off energies were typically 5% under the measured ones (in Carrier and Wei, arXiv:cond-mat/0403409), while its gaps are usually too narrow, and its spin splittings have had only one test against measurement (Sakano et al., arXiv:1205.3005)."}, "notes": ["The bands, and so the gap, were made self-consistent with spin–orbit coupling, with no atom moved.", "The crystal has an inversion, which with time reversal keeps every level twofold, so no band's spins are split.", "Coordinates of k are in the reciprocal axes of the conventional cell."], "caution": "The crystal's structure or ground state is in some doubt; see the notes after the results.", "values": {"r²SCAN_gap_without_the_coupling_eV": 1.69, "r²SCAN_gap_with_the_coupling_eV": 1.69, "valence_top_at": "near k = (0, 0.56, 0)", "conduction_bottom_at": "zone-boundary point k = (1, 0, 0)", "valence_spin_splitting_meV": 0, "valence_spin_splitting_coefficient_α_eV_Å": 0, "conduction_spin_splitting_meV": 0, "conduction_spin_splitting_coefficient_α_eV_Å": 0}, "structure": {"cell": {"a": 12.199, "b": 7.239, "c": 10.219, "beta": 106.91}, "sites": [["C", "8f", 0.0432, 0.0195, 0.2126], ["C", "8f", 0.0672, 0.1768, 0.1449], ["C", "8f", 0.1066, 0.1387, 0.7053], ["C", "8f", 0.1475, 0.1661, 0.0723], ["C", "8f", 0.1841, 0.1371, 0.6291], ["H", "8f", 0.0965, 0.2633, 0.7593], ["H", "8f", 0.1668, 0.2891, 0.0219], ["H", "8f", 0.2321, 0.261, 0.6211], ["N", "8f", 0.2044, 0.012, 0.0625], ["S", "8f", 0.0066, 0.3852, 0.353]], "relaxed_in": "r²SCAN+rVV10", "starting_structure": "a measured one from the Crystallography Open Database"}, "ground_state": {"method": "r²SCAN+rVV10", "program": "dft", "energy_above_hull_meV_per_atom": 256, "magnetic_order": "none"}, "notes_on_the_results": {"notes": ["Without the coupling, neither edge is a threefold level that lies clear of the other bands, so no split-off energy is given.", "The remaining notes are on the crystal's structure and ground state.", "In our tests on crystals of molecules, so narrow a gap in r²SCAN+rVV10 was typically 25 to 40% narrower than HSE06's, which may itself be too narrow."]}, "run_times": {"this_property": ["r²SCAN single point (40 atoms, 24 k-points): 7 s on 4 vCPUs (AMD EPYC).", "r²SCAN single point (40 atoms, 96 k-points): 12 s on 16 vCPUs (AMD EPYC).", "r²SCAN single point with band energies, 3 runs (40 atoms, 24 k-points): from 7 s (bands at 30 k-points) to 14 s (bands at 79 k-points) on 16 vCPUs (AMD EPYC), summing to 28 s.", "r²SCAN+SOC single point with band energies (40 atoms, 24 k-points, with a search for the band edges over many further k-points): 24 s on 16 vCPUs (AMD EPYC).", "Together these used 18 vCPU-minutes."]}}